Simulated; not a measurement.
{"material": "amorphous Sc₀.₇Si₀.₃O₁.₄₁N₀.₁₆ on GaN", "family": "amorphous insulators on GaN and silicon carbide", "design": {"channel": "GaN", "host": "Sc", "guest": "Si", "share": 0.3, "nitrogen": 0.1}, "what": "one cell of amorphous Sc₀.₇Si₀.₃O₁.₄₁N₀.₁₆", "formula": "Sc31N7O62Si13", "method": "Quenched from the melt with the learned potential PET-MAD, which also gave the vibrations, and relaxed with its cell in r²SCAN (our DFT code). The gap with vibrations is from one snapshot, so its difference from the gap at rest is noisy. A gap is at Γ. It passes over one filled level for every 20 anions, and up to as many empty ones that are spread over fewer than ten atoms. Our DFT code is version 0.2.0, and VASP is version 6.6.1, in our patched build r10. PET-MAD gives forces in two ways, as the gradient of its energy and by a quicker direct prediction, which needn't agree with it. This cell was quenched with the gradient, and the glasses in the method's own check against measurements with the direct forces. The optical permittivity is from r²SCAN in VASP.", "check_against_measurements": {"summary": "Barriers for holes were compared with 18 photoemission values from three groups, mostly of simple oxides on GaN. A change of insulator within one group's values was 0.63 eV off, against 1.03 eV for predicting no change, but among the metal oxides alone it was hardly better than predicting no change. Barriers for electrons failed the same check (1.6 eV off, no better than no change), and oxynitrides, the interface's own dipole and the other properties are unchecked.", "properties": {"barrier for holes": {"bar": "missed, with an error in a change of 0.63 eV, where 0.5 was allowed and predicting no change gives 1.03", "least_change_taken_as_resolved": "0.65 eV"}}, "failed": {"barrier for electrons": "an error in a change of 1.63 eV, against a bar of 0.50 and 1.60 for predicting no change"}}, "known_limit": "Against 12 measured cases on GaN and SiC, ten of this method's conduction edges were within about 0.8 eV, as often high as low. MgO's was about 3 eV too low, and that of an oxide of Al and Ti 1.5 eV too high. So a change in the barrier for electrons between insulators was no better than predicting none.", "caveats": ["By our own rule, a cell is partly crystallised if its cations' strongest Bragg peak is over half a perfect crystal's. Glassy ones have 0.15 to 0.4 of it, and some lie between.", "The hybrid's gaps of these glasses can miss those of real films by about 2 eV either way. Silica's is 9.9 eV against a measured 8.9 (Afanas'ev and Stesmans, 2000), and MgO's barriers on GaN are 2.3 eV for holes and 0.1 for electrons, against a measured 1.2 and 2.8 (Supardan and colleagues, 2019)."], "quench_ps": 14.1, "partly_crystallised": false, "density_g_cm3": 3.302, "optical_permittivity_zz": 3.791, "gap_ev": {"r2scan": 3.412, "hse06": 4.478, "dielectric_dependent_pbe0": 5.366, "dielectric_dependent_pbe0_with_vibrations": 4.96}, "cations": {"Sc": {"anions_around": 5.839, "median_bond_angstrom": 2.129}, "Si": {"anions_around": 4.0, "median_bond_angstrom": 1.649}}, "largest_force_left_ev_angstrom": 0.047, "structure_from_learned_potential": {"lattice_angstrom": [[11.306, 0.0, 0.0], [0.0, 11.306, 0.0], [0.0, 0.0, 11.306]], "sites_fractional": [["O", 0.2347, 0.1417, 0.3299], ["O", 0.9663, 0.3997, 0.6579], ["O", 0.5419, 0.5082, 0.8058], ["O", 0.1043, 0.3708, 0.3123], ["Sc", 0.9292, 0.0351, 0.6182], ["Sc", 0.2652, 0.0277, 0.9482], ["Sc", 0.671, 0.4009, 0.0889], ["Sc", 0.4944, 0.6666, 0.7287], ["O", 0.483, 0.9333, 0.5013], ["O", 0.6919, 0.9289, 0.4325], ["N", 0.9371, 0.948, 0.4561], ["Sc", 0.9606, 0.4084, 0.0255], ["Si", 0.4773, 0.4038, 0.8862], ["O", 0.7378, 0.1615, 0.3441], ["O", 0.8579, 0.7783, 0.882], ["Si", 0.0306, 0.1368, 0.9039], ["Sc", 0.3734, 0.0615, 0.24], ["O", 0.5766, 0.3269, 0.9589], ["O", 0.5728, 0.7129, 0.2847], ["Sc", 0.7649, 0.6566, 0.5497], ["O", 0.4116, 0.3317, 0.5142], ["Sc", 0.2921, 0.4339, 0.5968], ["O", 0.9009, 0.6346, 0.6992], ["Sc", 0.3849, 0.5067, 0.1397], ["O", 0.7105, 0.5008, 0.6178], ["O", 0.6153, 0.778, 0.0481], ["Sc", 0.0702, 0.5411, 0.73], ["O", 0.0629, 0.5931, 0.3651], ["O", 0.359, 0.7234, 0.8809], ["O", 0.7948, 0.4154, 0.9457], ["O", 0.4208, 0.0887, 0.8587], ["N", 0.0906, 0.8301, 0.2949], ["O", 0.9793, 0.8792, 0.728], ["Sc", 0.4826, 0.338, 0.3445], ["O", 0.2158, 0.5586, 0.1997], ["O", 0.9881, 0.1261, 0.7659], ["N", 0.2919, 0.6942, 0.4199], ["O", 0.935, 0.2288, 0.9611], ["O", 0.5644, 0.8385, 0.7769], ["Sc", 0.2551, 0.7487, 0.2402], ["Sc", 0.7938, 0.8256, 0.0455], ["Sc", 0.2029, 0.3814, 0.9233], ["O", 0.1606, 0.5531, 0.5685], ["Si", 0.6703, 0.1489, 0.7081], ["O", 0.856, 0.3677, 0.3959], ["O", 0.1998, 0.4044, 0.7432], ["O", 0.4393, 0.314, 0.7679], ["O", 0.6741, 0.0889, 0.8371], ["Sc", 0.1182, 0.2381, 0.69], ["O", 0.2623, 0.1032, 0.1083], ["Si", 0.1547, 0.6529, 0.4662], ["Sc", 0.2117, 0.2598, 0.2001], ["Si", 0.6249, 0.6769, 0.1511], ["O", 0.339, 0.7619, 0.6624], ["O", 0.7716, 0.6713, 0.1595], ["O", 0.4158, 0.9147, 0.0043], ["O", 0.1416, 0.6956, 0.7976], ["Sc", 0.4641, 0.6268, 0.436], ["Sc", 0.8184, 0.4405, 0.7443], ["O", 0.6526, 0.3716, 0.2698], ["Si", 0.4185, 0.1666, 0.7393], ["Sc", 0.5613, 0.3873, 0.626], ["O", 0.736, 0.2291, 0.1026], ["Sc", 0.0085, 0.3344, 0.4762], ["O", 0.8319, 0.7389, 0.3953], ["N", 0.3626, 0.4442, 0.9683], ["O", 0.1627, 0.2015, 0.8784], ["Si", 0.8235, 0.8871, 0.3825], ["O", 0.2192, 0.9051, 0.8166], ["N", 0.5352, 0.1427, 0.6451], ["O", 0.4573, 0.1533, 0.3808], ["Sc", 0.6179, 0.8872, 0.6165], ["Sc", 0.5702, 0.9484, 0.9212], ["O", 0.3873, 0.6963, 0.117], ["O", 0.7181, 0.2852, 0.7351], ["Sc", 0.0829, 0.9294, 0.14], ["O", 0.1196, 0.3465, 0.0764], ["N", 0.0565, 0.0112, 0.9746], ["O", 0.1844, 0.3076, 0.5309], ["O", 0.6378, 0.3008, 0.4796], ["Sc", 0.3026, 0.1782, 0.4857], ["Sc", 0.7198, 0.0693, 0.1813], ["Si", 0.0712, 0.8853, 0.4344], ["Sc", 0.3183, 0.8622, 0.5025], ["Sc", 0.754, 0.2244, 0.932], ["Sc", 0.9372, 0.7007, 0.2366], ["O", 0.1803, 0.9661, 0.4907], ["O", 0.5899, 0.7141, 0.5601], ["O", 0.3737, 0.3249, 0.2043], ["Si", 0.2606, 0.7738, 0.7819], ["Sc", 0.0538, 0.8429, 0.9044], ["O", 0.7211, 0.9857, 0.0233], ["O", 0.4437, 0.5062, 0.3241], ["Sc", 0.6051, 0.1086, 0.4658], ["O", 0.9798, 0.5288, 0.171], ["N", 0.2086, 0.8337, 0.056], ["O", 0.0036, 0.18, 0.5515], ["O", 0.8169, 0.9158, 0.2389], ["Sc", 0.5422, 0.8806, 0.3284], ["Si", 0.8811, 0.776, 0.7411], ["O", 0.9692, 0.7989, 0.0848], ["O", 0.747, 0.0693, 0.615], ["O", 0.3614, 0.8936, 0.3038], ["Si", 0.7344, 0.3046, 0.3685], ["O", 0.2922, 0.1532, 0.6697], ["O", 0.7784, 0.809, 0.6462], ["Si", 0.3457, 0.7881, 0.0152], ["Si", 0.0961, 0.5002, 0.2531], ["O", 0.573, 0.5479, 0.1116], ["O", 0.4463, 0.5384, 0.5973], ["O", 0.5572, 0.0165, 0.222], ["O", 0.0411, 0.4789, 0.8941], ["O", 0.085, 0.7647, 0.5225]]}, "structure_after_r2scan": {"lattice_angstrom": [[11.355, -0.318, 0.067], [-0.318, 11.147, 0.005], [0.067, 0.005, 11.329]], "sites_fractional": [["O", 0.2276, 0.1372, 0.3213], ["O", 0.9611, 0.3958, 0.6583], ["O", 0.5423, 0.5247, 0.8126], ["O", 0.0995, 0.3642, 0.3126], ["Sc", 0.9139, 0.022, 0.6252], ["Sc", 0.2658, 0.0347, 0.9403], ["Sc", 0.6673, 0.3989, 0.075], ["Sc", 0.491, 0.6676, 0.7283], ["O", 0.4929, 0.9343, 0.503], ["O", 0.7, 0.9246, 0.427], ["N", 0.945, 0.9447, 0.4589], ["Sc", 0.9591, 0.4028, 0.0287], ["Si", 0.4702, 0.4153, 0.885], ["O", 0.7344, 0.1693, 0.3485], ["O", 0.8607, 0.7755, 0.8867], ["Si", 0.0236, 0.1271, 0.9085], ["Sc", 0.3774, 0.0673, 0.2341], ["O", 0.5624, 0.3336, 0.9523], ["O", 0.5771, 0.718, 0.2807], ["Sc", 0.7683, 0.6496, 0.5521], ["O", 0.4008, 0.3303, 0.506], ["Sc", 0.2866, 0.4295, 0.5952], ["O", 0.9005, 0.6309, 0.7032], ["Sc", 0.3877, 0.51, 0.138], ["O", 0.7078, 0.4929, 0.6249], ["O", 0.6313, 0.7875, 0.0519], ["Sc", 0.068, 0.5369, 0.7289], ["O", 0.068, 0.5926, 0.3653], ["O", 0.3586, 0.7266, 0.877], ["O", 0.798, 0.4086, 0.9451], ["O", 0.3992, 0.1232, 0.862], ["N", 0.0992, 0.8353, 0.296], ["O", 0.9882, 0.8772, 0.7304], ["Sc", 0.4805, 0.3374, 0.3401], ["O", 0.2193, 0.5556, 0.201], ["O", 0.969, 0.1192, 0.7751], ["N", 0.299, 0.6949, 0.4166], ["O", 0.9352, 0.2161, 0.9761], ["O", 0.5751, 0.8292, 0.7739], ["Sc", 0.2587, 0.7491, 0.2367], ["Sc", 0.8169, 0.8379, 0.0543], ["Sc", 0.1973, 0.383, 0.921], ["O", 0.1607, 0.5512, 0.5674], ["Si", 0.656, 0.1451, 0.7169], ["O", 0.8529, 0.3816, 0.3991], ["O", 0.1901, 0.402, 0.7414], ["O", 0.4224, 0.3369, 0.7599], ["O", 0.6475, 0.0749, 0.8407], ["Sc", 0.1054, 0.2337, 0.6913], ["O", 0.2485, 0.0885, 0.1102], ["Si", 0.1611, 0.6528, 0.4661], ["Sc", 0.2071, 0.2567, 0.1964], ["Si", 0.6338, 0.6793, 0.1512], ["O", 0.3414, 0.7672, 0.6592], ["O", 0.778, 0.6747, 0.159], ["O", 0.4269, 0.9203, 0.9938], ["O", 0.1432, 0.6936, 0.7964], ["Sc", 0.4666, 0.6275, 0.4345], ["Sc", 0.815, 0.4337, 0.752], ["O", 0.6537, 0.3765, 0.2631], ["Si", 0.4043, 0.186, 0.7367], ["Sc", 0.5502, 0.3873, 0.6185], ["O", 0.7265, 0.2303, 0.1012], ["Sc", 0.999, 0.331, 0.4815], ["O", 0.8356, 0.7347, 0.3937], ["N", 0.3565, 0.4518, 0.9685], ["O", 0.1533, 0.1987, 0.8766], ["Si", 0.8307, 0.8849, 0.3805], ["O", 0.2246, 0.9079, 0.8153], ["N", 0.5281, 0.1704, 0.6499], ["O", 0.4503, 0.1467, 0.3832], ["Sc", 0.6288, 0.879, 0.61], ["Sc", 0.592, 0.921, 0.9304], ["O", 0.3914, 0.7032, 0.1132], ["O", 0.733, 0.2674, 0.7515], ["Sc", 0.1052, 0.9404, 0.1423], ["O", 0.1178, 0.3447, 0.0763], ["N", 0.0503, 0.0005, 0.9762], ["O", 0.1712, 0.3021, 0.529], ["O", 0.6286, 0.3098, 0.4723], ["Sc", 0.2839, 0.1709, 0.4802], ["Sc", 0.7279, 0.075, 0.1877], ["Si", 0.0797, 0.8915, 0.4352], ["Sc", 0.321, 0.8655, 0.5006], ["Sc", 0.7607, 0.1926, 0.9378], ["Sc", 0.9439, 0.6958, 0.2382], ["O", 0.1916, 0.979, 0.4911], ["O", 0.5995, 0.7069, 0.5539], ["O", 0.375, 0.3153, 0.1994], ["Si", 0.2632, 0.777, 0.7788], ["Sc", 0.0597, 0.831, 0.9123], ["O", 0.7487, 0.0028, 0.0202], ["O", 0.4457, 0.506, 0.3212], ["Sc", 0.5957, 0.1144, 0.4726], ["O", 0.9826, 0.5231, 0.1735], ["N", 0.2142, 0.8323, 0.0537], ["O", 0.9855, 0.1737, 0.5588], ["O", 0.8291, 0.9217, 0.238], ["Sc", 0.5446, 0.8853, 0.325], ["Si", 0.8858, 0.7726, 0.7456], ["O", 0.9814, 0.7922, 0.0896], ["O", 0.7241, 0.0599, 0.6212], ["O", 0.3654, 0.8992, 0.3034], ["Si", 0.7306, 0.3158, 0.3654], ["O", 0.2817, 0.1599, 0.6657], ["O", 0.7885, 0.8094, 0.6479], ["Si", 0.3491, 0.7924, 0.0106], ["Si", 0.0966, 0.4958, 0.2548], ["O", 0.5749, 0.5513, 0.107], ["O", 0.4426, 0.5384, 0.5954], ["O", 0.5619, 0.0206, 0.2162], ["O", 0.0399, 0.4756, 0.895], ["O", 0.103, 0.7703, 0.5221]]}, "run_times": ["r²SCAN and HSE06 on the channel's crystal in our DFT code (4 atoms): 11 s on 16 vCPUs (Intel Xeon).", "melt and quench of the insulator on the channel with PET-MAD, 10 runs (295 atoms): 1,313 to 1,963 s each on 16 vCPUs (AMD EPYC).", "r²SCAN relaxation of the stack in our DFT code, 10 runs (385 atoms): 329 to 1,426 s each on 16 vCPUs (AMD EPYC, Intel Xeon).", "melt, quench and vibrations of the glass with PET-MAD, on its energy's gradient, 6 runs (113 atoms): 3,252 to 3,648 s each on 4 vCPUs (AMD EPYC).", "r²SCAN relaxation of the glass in our DFT code, 6 runs (113 atoms): 219 to 878 s each on 16 vCPUs (AMD EPYC, Intel Xeon).", "levels of the glass in our DFT code, once with HSE06 and twice with dielectric-dependent PBE0, 6 runs (113 atoms): 248 to 478 s each on 16 vCPUs (AMD EPYC, Intel Xeon)."]}